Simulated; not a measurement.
{"film": "NiAl", "face": "NiAl(110)", "precursor": "Ni(CH2CHCH2)2", "co_reactants": ["AlH(CH3)2"], "about": "A calculated cycle of thermal atomic layer deposition (ALD), in growth on one face of the film itself, so it says nothing of nucleation on another material. Its values are calculated, and use a measurement only where they say so. The precursor and the process may never have been tried, and volatility wasn't calculated. * marks an adsorbed species, (g) a gas and (s) a solid. Formulas show which atoms are joined, and no multiple bonds.", "caveat": "In rev-vdW-DF2's tests of this slab with Cl, CO and an adatom, a finer k-mesh than the energies' moved an energy of adsorption by up to 0.02 eV (1.2%), a wider cell (where the site was the same) by 0.01 eV (1.1%), and more held layers by 0.04 eV (2.9%), where the percentages are of those energies' mean size.", "series": ["Thermal ALD on NiAl(110) with AlH(CH3)2, in which the metal's precursor changes", "Thermal ALD on NiAl(110) from Ni(CH2CHCH2)2, in which the co-reactant changes", "Thermal ALD from Ni(CH2CHCH2)2 and AlH(CH3)2, in which the film or its face changes"], "conditions": "Ni(CH2CHCH2)2 at 10 Pa for 2 s, then AlH(CH3)2 at 100 Pa for 10 s, each followed by 5 s in vacuum. Single AlH(CH3)2 units are in equilibrium with larger molecules, which are taken to land as such units with no barrier.", "method": {"slab": "The slab was cut from the crystal at rev-vdW-DF2's lattice (a = 2.881 Å), and is 6.2 Å thick, with its lowest 50% of atoms held and Al and Ni outermost. In rev-vdW-DF2 it had the lowest surface energy of 8 endings of 5 low-index faces that aren't polar, each in its smallest cell, at chemical potentials midway between those of the film's equilibria with its two neighbouring solids.", "dft": "Plane-wave PAW DFT in our DFT code. Each adsorbed fragment and each step was calculated alone on a slab about 11 to 14 Å wide. Learned potentials proposed poses and paths, and rev-vdW-DF2 gave the structures and the adsorbates' harmonic vibrations. r²SCAN+rVV10, optB88-vdW and RPBE are single points on those. optB88-vdW is close kin to rev-vdW-DF2, so their agreement shows little. RPBE has no dispersion, and can leave a molecule unbound on those structures, which acts as a false barrier to its landing, so its kinetics means little for bulky precursors.", "network": "The steps were listed by rule: the loss of each ligand, the scissions of small fragments, chosen transfers of H and of ligands, and the ways to volatile products. A step outside that list may be faster. A metal complex or silane that any of our cycles doses is taken only in the pose in which it lands, even where a step makes it on the face. Some have a form that is lower by 0.2 to about 2 eV, so such a step can be far too slow. A larger ligand breaks down only by the one or two routes that a rough search with the learned potential PET-MAD found easiest, and takes H in one order. That choice matters: for one Ru precursor, adding other cycles' carbon fragments cut the growth 7 to 600 times, and the precursor's own deposition thousands of times. The co-reactant by itself runs on all this cycle's steps, which depend on the precursor's ligands, so its own deposit, and whether growth counts as self-limited, can differ greatly between cycles on one face.", "rates": "Harmonic transition-state theory, on the adsorbates' own modes less a saddle's lowest, with those under 50 cm⁻¹ raised to that, and ideal gases with their full entropy. There's no tunnelling, and equivalent paths count once. Diffusion and a molecule's landing in its adsorbed state are assumed to have no barrier. An atom joins or leaves a solid, with no barrier, as a bare adatom. On a flat face a lone one usually lies well above the solid, so the last ligand may leave more easily at a real step or island. A metal atom can also do so with one of the face's O, as at a kink, and in a further run with one halogen. Either can give etching, which may or may not be real. Where DFT's layers of a compound film's own elements, or of Al or Zn, gather into islands, atoms also pass straight between those and the solids, which can speed etching as well as growth, though a step's values are a lone adatom's. Other atoms first have to leave theirs.", "simulation": "Our own mean-field rate equations, with 15 sites a nm² and nothing fitted to measurements, ran from the clean face for up to 100 cycles. Residues can go on building up for thousands, so even a growth that isn't marked as still changing may later fall, or stop. By-products never return, one with a metal, Si or B but no C or H leaves no faster than its vapour pressure in that functional allows (where it isn't also a reactant, and the calculated solids and 100 Pa of O2 can make it up; RPBE's is often many powers of ten above the others', and can give false etching), and the face keeps its structure. In a cycle, residues stay on top and block the face, and a solid that their chemical potentials favour is only noted. The precursor was also run by itself, on the steps that all its cycles on this face share, and once more with its metal's carbides, nitrides, oxides and phosphides free to grow and one atomic layer of the film within reach. Any carbon of its own can also become graphite, with no barrier, in a third such run, and in no other. In those three its own O, and its N except on a nitride, are crowded as its other fragments are. No other solid has a surface of its own, so the model can miss the growth of an oxide that ends a real window. The cycles ended sooner only where they repeated exactly, or were very slow to integrate. Any others are marked as still changing if their deposit varied by over 5% plus 0.005 atoms a nm² in the last 30, unless they swing. A swing's mean can depend on the time steps. The metal and each calculated compound of the film's two elements can grow, with no barrier to nucleation or to mixing, though a bare metal atom reaches a compound only through its pure solid, and one atomic layer of the earlier film can react in each cycle, or in the whole of a reactant's run by itself. Many windows rest on that depth. Bare foreign adatoms that are under 1e-20 a site name no solid, unless the face also holds islands of them, or bare carbon chains.", "crowding": "A fragment's binding weakens as in DFT's layers of it, or of one with the same two or more atoms other than H, and steeply beyond the densest, which a small cell can make too sharp for a large ligand. Any other, and NH3, is raised by the layer's spreading pressure times its van der Waals footprint, and if it's volatile by at most its binding. Any attraction in DFT's layers is left out, unless single atoms gather into islands. A gas with a calculated vapour pressure counts as volatile above 1e-4 Pa, a sharp switch that can itself start or stop the growth. Only this cycle's own layers lend their curves, so another cycle on this face may crowd the same fragment differently. A molecule that may lie on top of the layer takes almost no room, so one that evaporates slowly can pile up past a layer. A metal complex's saddle is raised as its reactants are, and any other by the mean of its two sides. There are no hydrogen bonds between unlike species, so NH3 and H2O are hindered too much. In 5678 of our rev-vdW-DF2 calculations of a fragment or a saddle in a layer of another, made after this rule was chosen, the mean rise was 0.52 eV, and 0.80 eV by this rule, whose mean error was 0.50 eV (77% of the rises' mean size). 40% of those layers were of O, CO, Cl or F, and 75% on pure metals. A full layer can jam, since a step's products need their whole size in it, which can give a false lack of growth. Growth can be very sensitive to those sizes: making one residue 7% smaller cut one cycle's a hundredfold, and giving fragments that differ only in H their own sizes, in place of one, moved some onsets by over 200 K, in several functionals alike. The model also assumes that H crowds only H, that bare metal atoms crowd only each other, that a co-reactant's own O, N, halogen, Si, B, Al or Zn species crowd only each other (but for O beside a halide or oxide precursor), and that all the rest crowd each other. In DFT's layers those groups do crowd each other. The assumption stands in for a real layer's defects and for reactions on top of it, so the groups' amounts can add up to more than a real face holds. One further run has a single group. Where a layer was calculated in two cells, and its lone fragment binds more strongly in the wider one than in the narrower, that gain is left out, as is any smaller repulsion."}, "checks_against_measurements": ["This model missed our pass mark against published processes (70% of each outcome right, and temperatures within 50 K, better than guessing their median and 75% in order). So did an earlier version, whose cases guided its changes. It ran at its own doses, on flat faces, and is fitted to no case, but wasn't built blind to any. Growth counted, self-limited or not, at any temperature that the paper tried, unless one foreign solid stayed favoured. The figures are rev-vdW-DF2's. Its new cases are too few for a pass. Of 6 processes that grew the metal, it grew it in 3, but all of those are just old cases with one more dose. In 6 that grew an oxide or a nitride, it grew no metal, but nothing else either. For 7 precursors, its temperatures of decomposition were a mean 219 K from the published ones (42% of the absolute temperature; +162 K with its sign), or 120 K (23%; +40 K) if their carbon can become graphite, against 85 K for guessing their median. Many of the published ones are only upper bounds, and one is disputed. On the old cases, which are no test of the changes, it grew the metal in 19 of the 24 that did (RPBE in 4, and rev-vdW-DF2 in 2 if every adsorbate crowds every other), and wrongly in 3 of the 11 that didn't. It was off by 78 K (16%; +58 K) in 18 lowest reported temperatures of growth, against 47 K for guessing, and by 267 K (50%; +255 K) in 8 of decomposition, or 126 K (24%; +37 K) with graphite, against 86 K. Temperatures outside 50 to 650 °C count as those ends, and without graphite 9 of the 15 precursors didn't decompose below 650 °C. Most of the processes that grew the metal burn the ligands of Ru, Rh or Ir, and none confirms the model's growth from a chloride, or of a silicide or an aluminide.", "Against the tabulated enthalpies of 26 whole reactions of 12 precursors (halides, carbonyls and RuO₄), for each molecule of precursor, the mean absolute error was 1.57 eV (47% of the mean size) in rev-vdW-DF2, 1.59 (47%) in r²SCAN+rVV10, 1.94 (57%) in optB88-vdW and 1.76 (52%) in RPBE. Every one was too far uphill in every method, so the methods' spread doesn't show this error. VASP repeated three of them in all but RPBE, and was a further 0.05 to 0.36 eV uphill (2% to 13% of the error). In rev-vdW-DF2, 93 differences between them of over 0.3 eV (5.1 on average) were 15% off, and 95% had the right sign. So rev-vdW-DF2 missed our pass mark (0.5 eV and 15%). For 3 that burn two precursors' ligands, the mean absolute error was 5.53 eV (8.9% of the mean size) in rev-vdW-DF2, 4.46 (7.1%) in r²SCAN+rVV10, 5.67 (9.1%) in optB88-vdW and 4.88 (7.8%) in RPBE. So rev-vdW-DF2 missed our pass mark (the same).", "Against 15 barriers of small molecules on Ru, Rh, Ir and NiAl, derived from measurements (three are those of functionals that match molecular beams, one of them RPBE), the mean absolute error was 0.41 eV (46% of the mean size) in rev-vdW-DF2, 0.50 (55%) in r²SCAN+rVV10, 0.35 (39%) in optB88-vdW and 0.16 (18%) in RPBE. On average rev-vdW-DF2 put the 7 from the gas 0.56 eV (77%) too low, the 5 splittings on the surface 0.29 eV (31%) too low and the 3 recombinations 0.28 eV (22%) too high. In rev-vdW-DF2, 29 differences between them of over 0.2 eV (0.87 on average) were 58% off, and 86% had the right sign. So rev-vdW-DF2 missed our pass mark (0.2 eV and 25%, with differences under 50% off and 85% right in sign). RPBE met it. Trends between faces are barely tested. No measured case had a halogen, a precursor or a large ligand, or was on Mo or a silicide.", "Against 9 binding energies of H, O and small molecules on Ru, Rh and Ir, derived from measurements, the mean absolute error was 0.33 eV (29% of the mean size) in rev-vdW-DF2, 0.49 (43%) in r²SCAN+rVV10, 0.33 (29%) in optB88-vdW and 0.29 (25%) in RPBE. In rev-vdW-DF2, all of them were too strong. RPBE's error is mostly that of NH₃ and two alkanes, which it binds too weakly or not at all. In rev-vdW-DF2, 7 differences between them of over 0.2 eV (0.61 on average) were 25% off, and 100% had the right sign. So rev-vdW-DF2 missed our pass mark (0.2 eV and 25%, with differences under 50% off and 85% right in sign). Trends between faces are barely tested. No measured case had a halogen, a precursor or a large ligand, or was on Mo or a compound."], "this_network": {"fragments": 43, "steps": {"with a saddle": 62, "with no saddle on their lowest proposed path": 1}, "layers": 10}, "how_steps_are_given": "Each functional's list is the reaction energy and the barrier (electronic, in eV), and log10 of the rate constant per second at 200, 300 and 400 °C. All are for the bare face, and count from reactants that lie apart, so crowding changes them. A rate is the constant times each reactant's coverage, and a landing's is for one site at its dose's pressure. The bonds and the prefactor are rev-vdW-DF2's, and the prefactor goes with the electronic barrier at 300 °C. The lists of fastest steps rank only scissions, chosen transfers and desorption, and not additions or most other reverse steps, which may be faster.", "cycle": {"simulation": "rev-vdW-DF2's at 275 °C", "outcome": "unlimited growth, off the film's composition, with solid C favoured; the co-reactant by itself, from the clean face, goes on depositing its own metal; the precursor by itself deposits more if its residues can form Ni3C (which is unstable to its elements at 300 °C, and so stands for an impure film)", "its last cycle's balance for each Ni atom, to two figures, without traces but with side reactions, which an endless supply of gas can make huge": "Ni(CH2CHCH2)2(g) + 35 AlH(CH3)2(g) → 0.042 Ni2Al3(s) + 0.0093 Ni3Al4(s) + 0.89 NiAl3(s) + 27 Al(s) + 4.8 Al(CH3)3(g) + 30 C2H2(g) + 74 H2(g) + 0.33 CH3(g) + 0.061 CH4(g)", "route": "One closed route along that cycle's net flows, for one unit of NiAl3. Others run beside it, so its net reaction needn't be the balance.", "net": {"reaction": "Ni(CH2CHCH2)2(g) + 3 AlH(CH3)2(g) → NiAl3(s) + 6 C2H2(g) + 19/2 H2(g)", "electronic energy, and free energy at 200, 300 and 400 °C with each gas at 1 bar, in eV": {"rev-vdW-DF2": [12.67, 4.58, 3.24, 1.88], "r²SCAN+rVV10": [13.89, 5.8, 4.46, 3.1], "optB88-vdW": [12.76, 4.67, 3.32, 1.96], "RPBE": [12.43, 4.34, 2.99, 1.63]}, "agreement": "The functionals agree on the sign at 300 °C, where they differ by up to 1.47 eV, or 42% of its mean size.", "by_other_methods": {"about": "Enthalpy at 298 K, partly from measurement. The gases and the solid's free atoms are in each method, in Gaussians, with rev-vdW-DF2's vibrations. The atoms condense by their elements' measured enthalpies of sublimation (CRC Handbook, 2000), and a compound forms from its elements in rev-vdW-DF2. It has no spin–orbit coupling, whose lowering of a heavy atom would put deposition further downhill. No rate or simulation uses it. Against the tabulated enthalpies of 12 reductions of gaseous halides and oxides by H₂, the mean absolute error was 0.46 eV (20% of the mean size) in ωB97M-V, 0.55 (23%) in ωB97M(2) and 0.35 (15%) in CCSD(T). So ωB97M-V missed our pass mark (0.5 eV and 15%). On the 26 reactions by which the slabs' methods were checked, the mean absolute error was 0.72 eV (21% of the mean size) in ωB97M-V, 0.85 (25%) in ωB97M(2) and 0.32 (9.4%) in CCSD(T). On the 3 that burn ligands, the mean absolute error was 1.68 eV (2.7% of the mean size) in ωB97M-V, 1.68 (2.7%) in ωB97M(2) and 0.32 (2.1%) in CCSD(T) (on the 1 that gave a value). No scored case had Rh or Ir. The double hybrid ωB97M(2) can break down on Ni and Co complexes: it gives 4.0 eV for Ni(CO)4 → Ni + 4 CO, over twice CCSD(T)'s 1.9. No scored case had Co.", "enthalpy_at_25_°C_eV": {"CCSD(T)": 10.75, "ωB97M-V": 10.91, "ωB97M(2)": 12.31}}}, "doses": [{"dose": "Ni(CH2CHCH2)2", "sum": "Ni(CH2CHCH2)2(g) + 3 Al* → NiAl3(s) + 3 C2H2(g) + 2 H2(g)", "steps": [{"step": "Ni(CH2CHCH2)2(g) → Ni(CH2CHCH2)2*", "rev-vdW-DF2": [-0.97, 0.0, 3.8, 3.8, 3.8], "r²SCAN+rVV10": [-1.1, 0.0, 3.8, 3.8, 3.8], "optB88-vdW": [-0.99, 0.0, 3.8, 3.8, 3.8], "RPBE": [0.56, 0.56, -7.2, -6.0, -5.2]}, {"step": "Ni(CH2CHCH2)2* → Ni(CH2CHCH2)* + CH2CHCH2*", "rev-vdW-DF2": [-0.45, 0.13, 11.9, 12.2, 12.5], "r²SCAN+rVV10": [-0.48, 0.22, 10.9, 11.4, 11.7], "optB88-vdW": [-0.46, 0.04, 12.9, 13.0, 13.1], "RPBE": [-0.67, 0.0, 13.0, 13.1, 13.1], "bonds_at_the_saddle": "Ni–C 2.50 Å", "log10_prefactor": 13.3}, {"step": "Ni(CH2CHCH2)* → Ni(CH2CHCH)* + H*", "rev-vdW-DF2": [0.55, 1.24, 0.4, 2.4, 3.9], "r²SCAN+rVV10": [0.41, 1.19, 1.0, 2.9, 4.3], "optB88-vdW": [0.65, 1.39, -1.2, 1.1, 2.7], "RPBE": [0.95, 1.52, -2.5, 0.0, 1.8], "bonds_at_the_saddle": "C–H 1.62 Å", "log10_prefactor": 13.3}, {"step": "Ni(CH2CHCH)* → Ni* + CH2CHCH*", "rev-vdW-DF2": [0.49, 0.89, 3.6, 5.3, 6.4], "r²SCAN+rVV10": [0.56, 1.04, 2.0, 3.9, 5.3], "optB88-vdW": [0.48, 0.83, 4.2, 5.7, 6.8], "RPBE": [0.56, 0.87, 3.8, 5.4, 6.5], "bonds_at_the_saddle": "Ni–C 2.42 Å", "log10_prefactor": 13.1}, {"step": "CH2CHCH2* → CH2CHCH* + H*", "rev-vdW-DF2": [0.18, 0.87, 4.7, 6.0, 7.0], "r²SCAN+rVV10": [0.0, 0.78, 5.6, 6.8, 7.7], "optB88-vdW": [0.27, 0.97, 3.6, 5.2, 6.2], "RPBE": [0.43, 1.09, 2.3, 4.1, 5.3], "bonds_at_the_saddle": "C–H 1.79 Å", "log10_prefactor": 13.7}, {"step": "CH2CHCH* → CHCHCH* + H*", "times": "2", "rev-vdW-DF2": [0.04, 0.65, 7.4, 8.4, 9.1], "r²SCAN+rVV10": [-0.08, 0.66, 7.2, 8.3, 9.1], "optB88-vdW": [0.07, 0.68, 7.1, 8.2, 9.0], "RPBE": [0.17, 0.71, 6.7, 7.9, 8.7], "bonds_at_the_saddle": "C–H 1.83 Å", "log10_prefactor": 14.1}, {"step": "CHCHCH* → C2H2* + CH*", "times": "2", "rev-vdW-DF2": [0.06, 0.96, 3.2, 4.9, 6.1], "r²SCAN+rVV10": [0.0, 0.92, 3.6, 5.3, 6.4], "optB88-vdW": [0.09, 1.05, 2.2, 4.1, 5.4], "RPBE": [0.0, 0.91, 3.8, 5.4, 6.5], "bonds_at_the_saddle": "C–C 1.90 Å", "log10_prefactor": 13.4}, {"step": "2 CH* → C2H2*", "rev-vdW-DF2": [-0.52, 0.97, 2.6, 4.4, 5.7], "r²SCAN+rVV10": [-0.52, 1.05, 1.7, 3.7, 5.1], "optB88-vdW": [-0.5, 0.96, 2.7, 4.5, 5.8], "RPBE": [-0.55, 0.98, 2.5, 4.3, 5.6], "bonds_at_the_saddle": "C–C 2.20 Å", "log10_prefactor": 13.0}, {"step": "C2H2* → C2H2(g)", "times": "3", "rev-vdW-DF2": [2.15, 2.15, -5.3, -1.4, 1.3], "r²SCAN+rVV10": [2.46, 2.46, -8.5, -4.1, -1.0], "optB88-vdW": [2.06, 2.06, -4.3, -0.6, 2.0], "RPBE": [1.46, 1.46, 2.0, 4.6, 6.5], "log10_prefactor": 17.5}, {"step": "2 H* → H2*", "times": "2", "note": "Its top is the highest of several saddles.", "rev-vdW-DF2": [0.57, 0.78, 5.4, 6.9, 7.9], "r²SCAN+rVV10": [0.86, 0.87, 4.4, 6.1, 7.3], "optB88-vdW": [0.44, 0.78, 5.5, 7.0, 8.0], "RPBE": [0.36, 0.74, 5.8, 7.3, 8.3], "bonds_at_the_saddle": "H–H 1.26 Å", "log10_prefactor": 13.8}, {"step": "H2* → H2(g)", "times": "2", "rev-vdW-DF2": [0.04, 0.04, 11.8, 11.7, 11.6], "r²SCAN+rVV10": [0.04, 0.04, 11.8, 11.7, 11.6], "optB88-vdW": [0.05, 0.05, 11.6, 11.6, 11.5], "RPBE": [-0.01, 0.0, 12.3, 12.1, 11.9], "log10_prefactor": 12.0}, {"step": "Ni* → Ni(s)", "reaction_energy_eV": {"rev-vdW-DF2": -0.96, "r²SCAN+rVV10": -1.2, "optB88-vdW": -0.92, "RPBE": -0.87}}, {"step": "1/3 Ni(s) + Al* → 1/3 NiAl3(s)", "times": "3", "reaction_energy_eV": {"rev-vdW-DF2": -0.74, "r²SCAN+rVV10": -0.82, "optB88-vdW": -0.7, "RPBE": -0.86}}]}, {"dose": "AlH(CH3)2", "sum": "3 AlH(CH3)2(g) → 3 Al* + 3 C2H2(g) + 15/2 H2(g)", "steps": [{"step": "AlH(CH3)2(g) → AlH(CH3)2*", "times": "3", "rev-vdW-DF2": [-1.78, 0.0, 3.7, 4.8, 4.9], "r²SCAN+rVV10": [-2.09, 0.0, 2.7, 4.1, 4.8], "optB88-vdW": [-1.72, 0.0, 3.6, 4.7, 4.9], "RPBE": [-1.06, 0.0, 4.6, 5.0, 4.9]}, {"step": "AlH(CH3)2* → Al(CH3)2* + H*", "times": "3", "rev-vdW-DF2": [-0.1, 0.06, 12.9, 13.0, 13.1], "r²SCAN+rVV10": [-0.14, 0.05, 13.0, 13.1, 13.1], "optB88-vdW": [-0.07, 0.08, 12.7, 12.8, 12.9], "RPBE": [-0.11, 0.06, 13.0, 13.1, 13.1], "bonds_at_the_saddle": "Al–H 2.54 Å", "log10_prefactor": 13.6}, {"step": "Al(CH3)2* → Al(CH3)* + CH3*", "times": "3", "rev-vdW-DF2": [0.25, 0.42, 7.2, 8.0, 8.5], "r²SCAN+rVV10": [0.08, 0.36, 7.8, 8.5, 8.9], "optB88-vdW": [0.37, 0.45, 6.8, 7.7, 8.2], "RPBE": [0.39, 0.56, 5.7, 6.7, 7.4], "bonds_at_the_saddle": "Al–C 3.01 Å", "log10_prefactor": 11.7}, {"step": "Al(CH3)* → Al* + CH3*", "times": "3", "rev-vdW-DF2": [1.26, 1.47, -3.4, -0.7, 1.2], "r²SCAN+rVV10": [1.33, 1.69, -5.6, -2.5, -0.4], "optB88-vdW": [1.33, 1.47, -3.3, -0.6, 1.3], "RPBE": [1.63, 1.81, -6.9, -3.6, -1.3], "bonds_at_the_saddle": "Al–C 3.02 Å", "log10_prefactor": 12.3}, {"step": "CH3* → CH2* + H*", "times": "6", "rev-vdW-DF2": [0.4, 0.87, 5.1, 6.5, 7.5], "r²SCAN+rVV10": [0.36, 0.89, 5.0, 6.4, 7.5], "optB88-vdW": [0.43, 0.92, 4.6, 6.1, 7.2], "RPBE": [0.53, 0.96, 4.2, 5.8, 6.9], "bonds_at_the_saddle": "C–H 1.88 Å", "log10_prefactor": 14.2}, {"step": "CH2* → CH* + H*", "times": "6", "rev-vdW-DF2": [-0.35, 0.29, 10.6, 11.1, 11.4], "r²SCAN+rVV10": [-0.42, 0.27, 10.8, 11.2, 11.5], "optB88-vdW": [-0.31, 0.34, 10.1, 10.6, 11.0], "RPBE": [-0.32, 0.3, 10.5, 11.0, 11.3], "bonds_at_the_saddle": "C–H 1.61 Å", "log10_prefactor": 13.6}, {"step": "2 CH* → C2H2*", "times": "3", "values": "as above"}, {"step": "C2H2* → C2H2(g)", "times": "3", "values": "as above"}, {"step": "2 H* → H2*", "times": "15/2", "values": "as above"}, {"step": "H2* → H2(g)", "times": "15/2", "values": "as above"}]}]}, "competing_reactions": {"fastest_steps_of_each_reactant_and_ligand": {"Ni(CH2CHCH2)2*": [{"step": "Ni(CH2CHCH2)2* → Ni(CH2CHCH2)* + CH2CHCH2*", "values": "as above"}, {"step": "Ni(CH2CHCH2)2* → Ni(CH2CHCH2)2(g)", "rev-vdW-DF2": [0.97, 0.97, 7.8, 9.5, 10.7], "r²SCAN+rVV10": [1.1, 1.1, 6.4, 8.3, 9.7], "optB88-vdW": [0.99, 0.99, 7.5, 9.3, 10.5], "RPBE": [-0.56, 0.0, 13.0, 13.1, 13.1], "log10_prefactor": 18.0}, {"step": "Ni(CH2CHCH2)2* → Ni(CH2CHCH2)(CH2CHCH)* + H*", "rev-vdW-DF2": [-0.47, 0.64, 7.4, 8.4, 9.1], "r²SCAN+rVV10": [-0.69, 0.57, 8.2, 9.1, 9.7], "optB88-vdW": [-0.31, 0.77, 6.0, 7.3, 8.2], "RPBE": [-0.46, 0.75, 6.3, 7.5, 8.4], "bonds_at_the_saddle": "C–H 1.79 Å", "log10_prefactor": 14.1}], "AlH(CH3)2*": [{"step": "AlH(CH3)2* → Al(CH3)2* + H*", "values": "as above"}, {"step": "AlH(CH3)2* → AlH(CH3)* + CH3*", "rev-vdW-DF2": [0.28, 0.39, 8.0, 8.7, 9.2], "r²SCAN+rVV10": [0.11, 0.31, 8.8, 9.3, 9.7], "optB88-vdW": [0.39, 0.43, 7.5, 8.3, 8.8], "RPBE": [0.39, 0.53, 6.5, 7.4, 8.1], "bonds_at_the_saddle": "Al–C 2.99 Å", "log10_prefactor": 12.1}, {"step": "AlH(CH3)2* → AlH(CH3)2(g)", "rev-vdW-DF2": [1.78, 1.78, -1.3, 1.8, 4.0], "r²SCAN+rVV10": [2.09, 2.09, -4.5, -0.8, 1.7], "optB88-vdW": [1.72, 1.72, -0.7, 2.3, 4.5], "RPBE": [1.06, 1.06, 6.4, 8.2, 9.4], "log10_prefactor": 17.5}], "CH2CHCH2*": [{"step": "CH2CHCH2* → CH2CHCH* + H*", "values": "as above"}], "CH3*": [{"step": "CH3* → CH2* + H*", "values": "as above"}, {"step": "CH3* → CH3(g)", "rev-vdW-DF2": [1.69, 1.69, -0.5, 2.4, 4.4], "r²SCAN+rVV10": [1.69, 1.69, -0.6, 2.4, 4.4], "optB88-vdW": [1.59, 1.59, 0.5, 3.3, 5.2], "RPBE": [1.12, 1.12, 5.5, 7.4, 8.7], "log10_prefactor": 17.2}]}, "the_precursor_alone": {"about": "One dose and purge of the precursor on the clean face at 400 °C, in rev-vdW-DF2's simulation.", "gases_given_off_less_taken_up_per_nm2": {"H2(g)": 7.5, "Ni(CH2CHCH2)2(g)": -1.6, "C2H2(g)": 0.59, "CH3CHCH2(g)": 0.017}, "left_on_each_nm2": {"C2*": 4.3}, "one_of_its_routes": "3/2 NiAl(s) + Ni(CH2CHCH2)2(g) → 1/2 Ni5Al3(s) + 3 C2H2(g) + 2 H2(g)", "steps": [{"step": "Ni(CH2CHCH2)2(g) → Ni(CH2CHCH2)2*", "values": "as above"}, {"step": "Ni(CH2CHCH2)2* → Ni(CH2CHCH2)* + CH2CHCH2*", "values": "as above"}, {"step": "Ni(CH2CHCH2)* → Ni(CH2CHCH)* + H*", "values": "as above"}, {"step": "Ni(CH2CHCH)* → Ni* + CH2CHCH*", "values": "as above"}, {"step": "CH2CHCH2* → CH2CHCH* + H*", "values": "as above"}, {"step": "CH2CHCH* → CHCHCH* + H*", "times": "2", "values": "as above"}, {"step": "CHCHCH* → C2H2* + CH*", "times": "2", "values": "as above"}, {"step": "2 CH* → C2H2*", "values": "as above"}, {"step": "C2H2* → C2H2(g)", "times": "3", "values": "as above"}, {"step": "2 H* → H2*", "times": "2", "values": "as above"}, {"step": "H2* → H2(g)", "times": "2", "values": "as above"}, {"step": "Ni* → Ni(s)", "values": "as above"}, {"step": "5/2 NiAl(s) → 1/2 Ni5Al3(s) + Al*", "times": "3/5", "reaction_energy_eV": {"rev-vdW-DF2": 1.19, "r²SCAN+rVV10": 1.42, "optB88-vdW": 1.12, "RPBE": 1.33}}, {"step": "2/3 Ni(s) + Al* → 1/3 Ni2Al3(s)", "times": "3/2", "reaction_energy_eV": {"rev-vdW-DF2": -1.22, "r²SCAN+rVV10": -1.33, "optB88-vdW": -1.2, "RPBE": -1.33}}, {"step": "5/9 Ni2Al3(s) → 2/9 Ni5Al3(s) + Al*", "times": "9/10", "reaction_energy_eV": {"rev-vdW-DF2": 0.91, "r²SCAN+rVV10": 1.05, "optB88-vdW": 0.9, "RPBE": 1.02}}]}, "by_thermodynamics": {"about": "Each reactant's most favourable overall reaction by itself or with the film, whatever its rate, among the calculated solids and this network's gases, by rev-vdW-DF2's free energy at 300 °C.", "Ni(CH2CHCH2)2": {"reaction": "3/2 NiAl(s) + Ni(CH2CHCH2)2(g) → 1/2 Ni5Al3(s) + 7/2 C(s) + 5/2 CH4(g)", "electronic energy, and free energy at 200, 300 and 400 °C with each gas at 1 bar, in eV": {"rev-vdW-DF2": [-4.17, -4.91, -5.05, -5.19], "r²SCAN+rVV10": [-4.21, -4.95, -5.09, -5.23], "optB88-vdW": [-4.21, -4.95, -5.1, -5.23], "RPBE": [-3.55, -4.29, -4.43, -4.57]}, "agreement": "The functionals agree on the sign at 300 °C, where they differ by up to 0.67 eV, or 14% of its mean size."}, "AlH(CH3)2": {"reaction": "2 NiAl(s) + AlH(CH3)2(g) → Ni2Al3(s) + 1/4 C(s) + 7/4 CH4(g)", "electronic energy, and free energy at 200, 300 and 400 °C with each gas at 1 bar, in eV": {"rev-vdW-DF2": [-2.04, -1.97, -1.98, -1.99], "r²SCAN+rVV10": [-2.14, -2.07, -2.08, -2.09], "optB88-vdW": [-1.98, -1.91, -1.92, -1.93], "RPBE": [-1.93, -1.87, -1.88, -1.88]}, "agreement": "The functionals agree on the sign at 300 °C, where they differ by up to 0.20 eV, or 10% of its mean size."}}, "decomposition_in_the_gas": {"method": "Single points in Gaussian bases in our DFT code, on PBE0-D3(BJ) structures, for the single steps that a search with the learned potential OrbMol-v2 found likeliest. Saddles have transition-state theory's rates, and bonds that break without one a ceiling, from rejoining at every collision. The rates are for 10 Pa of the vapour in 100 Pa of N2, and are forward ones alone, so less is lost where the products rejoin. Surfaces, chains and routes of several steps aren't counted, and can be far faster. Against 5 measured rates of silanes' and aluminium alkyls' eliminations at high pressure, the rates were off by a mean factor of 18.1 in ωB97M-V, 19.8 in PBE0-D3(BJ) and 86.0 in r²SCAN-D4. As free-energy barriers, in ωB97M-V, 8 differences between them of over 0.2 eV (0.68 on average) were 29% off, and 100% had the right sign. So ωB97M-V missed our pass mark (tenfold, with differences under 50% off and 85% right in sign). No transition metal's rate was checked, nor the slowing at low pressure. These rates aren't in the simulation.", "Ni(CH2CHCH2)2": {"fastest_at_400_°C": "Ni(CH2CHCH2)2 → Ni + CH2CHCH2CH2CHCH2", "doubts": ["Some of these results are doubtful; see the notes after them."], "log10 of a ceiling on the calculated channels' forward rate per second at 200, 300 and 400 °C": {"ωB97M-V": [-9.1, -4.5, -1.2], "PBE0-D3(BJ)": [-11.0, -6.0, -2.5], "r²SCAN-D4": [-18.6, -11.8, -7.0], "ωB97M(2)": [-25.7, -17.7, -12.1], "CCSD(T)": [-18.4, -12.1, -7.7]}, "notes_on_the_results": {"doubts": ["The fastest channel, Ni(CH2CHCH2)2 → Ni + CH2CHCH2CH2CHCH2, needs a change of spin, so its real rate may be lower by many powers of ten.", "ωB97M-V's energy of Ni(CH2CHCH2)2 → Ni + CH2CHCH2CH2CHCH2 is 84 kJ/mol below CCSD(T)'s 334 (both electronic), so the main value is unsure.", "The energy of Ni(CH2CHCH2)2 → Ni + CH2CHCH2CH2CHCH2 by ωB97M(2) lies 66 kJ/mol outside the other functionals' 250 to 357 (all electronic). Either side may be wrong."]}}, "AlH(CH3)2": {"fastest_at_400_°C": "AlH(CH3)2 → AlH(CH3) + CH3", "log10 of a ceiling on the calculated channels' forward rate per second at 200, 300 and 400 °C": {"ωB97M-V": [-20.9, -14.0, -9.5], "PBE0-D3(BJ)": [-19.9, -12.5, -7.8], "r²SCAN-D4": [-18.8, -11.5, -6.9], "ωB97M(2)": [-21.1, -13.9, -9.3], "CCSD(T)": [-20.2, -13.2, -8.7]}, "notes_on_the_results": {"doubts": ["The splitting of Al2H2(CH3)4 or Al3H3(CH3)6 isn't counted as decomposition. In ωB97M-V, under 0.1% of the formula units in 10 Pa are single AlH(CH3)2 at 100 °C, and 99.9% at 400 °C. The total lacks their reactions with each other, and the oligomers' own channels."]}}}}, "simulated_growth": {"about": "Simulated every 25 °C. Growth is the metal's atoms a nm² in the last cycle, and counts from 0.15. It's unlimited, as in chemical vapour deposition, if it's over 30 or if a dose of the precursor by itself still deposits over a quarter as much after 200 to 1,900 s of it, on the shared steps, which lack any traps or routes that this cycle's add. That deposit may then still be changing, by tenfold or more. What one reactant deposits otherwise is named at about that share, and etching is a net loss of the metal. Such rates assume an endless supply of gas. Self-limited growth needn't be saturated, since the cycle may clear the residues that stop a reactant by itself. A window is where growth is self-limited, the metal's share of the deposit is within 9 at.% of the film's, the precursor doesn't go on depositing with its residues, and no foreign solid is named. One is named only if it's favoured at the end of every dose (in unlimited growth, of the precursor's), among the elements and the incomplete set of compounds, nearly all binary, that were calculated. The face also has to hold over one atom a nm² of each of its foreign elements, even if only in whole ligands, so a solid may be favoured within a window too. Of several, the one that gains most for each of its atoms is named, though another may be more stable. All four functionals put every checked deposition from a halide, a carbonyl or RuO4 too far uphill, by about half of its enthalpy's mean size, so a lack of growth, or etching, may be false even where they agree.", "doubt": "Any metal from the precursor by itself grows at this compound face's rates, though it would soon cover the face, so such growth may be false. The precursor's carbon has no sink in the model's main runs, so any that stays shuts the face, and limits the growth by assumption. A lack of deposition by the precursor alone, or a window's upper end, is therefore no sign that it's stable. In the other limit, if its carbon can also become graphite with no barrier, which may be too easy, the precursor alone first goes on depositing at 150 °C in rev-vdW-DF2. Only bare C atoms and chains become graphite, so any other fragments can jam the face, and delay that by over 100 K. Near or below the simulated amounts of Al(CH3)*, DFT's layers rebuild the face or react, so their saturation is unsure, and a real face may go on reacting.", "rev-vdW-DF2": {"outcomes": {"50 to 200 °C": "no growth of NiAl, with solid C favoured", "225 °C": "no growth of NiAl, with solid C favoured; the co-reactant by itself, from the clean face, goes on depositing its own metal", "250 °C": "the cycles deposit an excess of the co-reactant's metal, with solid C favoured; the co-reactant by itself, from the clean face, goes on depositing its own metal", "275 to 300 °C": "unlimited growth, off the film's composition, with solid C favoured; the co-reactant by itself, from the clean face, goes on depositing its own metal; the precursor by itself deposits more if its residues can form Ni3C (which is unstable to its elements at 300 °C, and so stands for an impure film)", "325 to 350 °C": "the cycles deposit an excess of the co-reactant's metal, with solid C favoured; the co-reactant by itself, from the clean face, goes on depositing its own metal; the precursor by itself deposits more if its residues can form Ni3C (which is unstable to its elements at 300 °C, and so stands for an impure film)", "375 to 650 °C": "the cycles deposit an excess of the co-reactant's metal, with solid C favoured; the co-reactant by itself, from the clean face, goes on depositing its own metal"}, "°C": [100, 150, 200, 250, 300, 350, 400], "Ni in a cycle": [0, 0, 0.0078, 0.066, 0.32, 0, 0], "Al in a cycle": [0, 0, 0.019, 1.3, 18, 180, 1300], "Ni from the precursor alone, with no sink for its carbon": [0.011, 0, 0.0064, 0.067, 0.32, 0, 0], "the same if its residues can form solids": [0.011, 0, 0.0069, 0.086, 0.51, 0.75, 0], "Ni from the precursor alone, if its residues can form solids, and its carbon graphite, with no barrier": [0.011, 0.25, 3.2, 39, 420, 3300, 17000], "atoms from AlH(CH3)2 alone, in one dose after a long exposure of the clean face": [0, 0, 0, 1.2, 18, 180, 1300], "still_changing_in_the_last_cycle": "200 °C", "C left in broken ligands by its first dose": [6.4, 7.8, 8.6, 8.6, 8.6, 8.6, 8.6], "at_225_°C_where_the_cycles_give_no_growth": {"left_on_each_nm2": {"Al*": 13, "Al(CH3)*": 8.5, "C2*": 4.3}, "most_limiting_step": "C2H2* → C2H2(g), in the dose and purge of AlH(CH3)2. Its barrier on the bare face is 2.15 eV. Made ten times faster both ways, it raises the growth a few cycles later from 0.023 to 0.11, the most of 22 tried that pile up no residue. Over the last 20 of 200 more cycles the mean growth is 0.11 with that haste, and 0.023 without."}}, "r²SCAN+rVV10": {"outcomes": {"50 to 275 °C": "no growth of NiAl, with solid C favoured", "300 °C": "no growth of NiAl, with solid C favoured; the co-reactant by itself, from the clean face, goes on depositing its own metal", "325 to 650 °C": "the cycles deposit an excess of the co-reactant's metal, with solid C favoured; the co-reactant by itself, from the clean face, goes on depositing its own metal"}, "°C": [100, 150, 200, 250, 300, 350, 400], "Ni in a cycle": [0.007, 0, 0, 0, 0, 0, 0], "Al in a cycle": [0, 0, 0, 0.0062, 0.29, 3.9, 36], "Ni from the precursor alone, with no sink for its carbon": [0, 0, 0, 0, 0, 0, 0], "Ni from the precursor alone, if its residues can form solids, and its carbon graphite, with no barrier": [0, 0.27, 2.1, 24, 280, 2400, 14000], "atoms from AlH(CH3)2 alone, in one dose after a long exposure of the clean face": [0, 0, 0, 0, 0.28, 3.8, 36], "still_changing_in_the_last_cycle": "250 to 275 °C", "C left in broken ligands by its first dose": [6.3, 6.8, 11, 8.6, 8.6, 8.6, 8.6], "at_300_°C_where_the_cycles_give_no_growth": {"left_on_each_nm2": {"Al*": 13, "Al(CH3)*": 8.5, "C2*": 4.3}, "most_limiting_step": "CHC* + H* → C2H2*, in the dose and purge of AlH(CH3)2. Its barrier on the bare face is 1.12 eV. Made ten times faster both ways, it raises the growth a few cycles later from 2.8e-06 to 0.00036, the most of 22 tried that pile up no residue. Over the last 20 of 200 more cycles the mean growth is 0.00036 with that haste, and 2.8e-06 without."}}, "optB88-vdW": {"outcomes": {"50 to 200 °C": "no growth of NiAl, with solid C favoured", "225 °C": "no growth of NiAl, with solid C favoured; the co-reactant by itself, from the clean face, goes on depositing its own metal", "250 °C": "the cycles deposit an excess of the co-reactant's metal, with solid C favoured; the co-reactant by itself, from the clean face, goes on depositing its own metal", "275 to 350 °C": "the cycles deposit an excess of the co-reactant's metal, with solid C favoured; the co-reactant by itself, from the clean face, goes on depositing its own metal; the precursor by itself deposits more if its residues can form Ni3C (which is unstable to its elements at 300 °C, and so stands for an impure film)", "375 to 650 °C": "the cycles deposit an excess of the co-reactant's metal, with solid C favoured; the co-reactant by itself, from the clean face, goes on depositing its own metal"}, "°C": [100, 150, 200, 250, 300, 350, 400], "Ni in a cycle": [0, 0, 0.011, 0.033, 0.029, 0, 0], "Al in a cycle": [0, 0, 0.018, 1.4, 20, 180, 1000], "Ni from the precursor alone, with no sink for its carbon": [0, 0.024, 0.019, 0.051, 0.52, 0, 0], "the same if its residues can form solids": [0, 0.024, 0.019, 0.065, 0.99, 3.7, 0], "Ni from the precursor alone, if its residues can form solids, and its carbon graphite, with no barrier": [0, 0.052, 1.5, 12, 110, 810, 3600], "atoms from AlH(CH3)2 alone, in one dose after a long exposure of the clean face": [0, 0, 0, 1.4, 20, 180, 1000], "C left in broken ligands by its first dose": [5.2, 5.1, 6.2, 8.5, 8.5, 8.6, 8.6], "at_225_°C_where_the_cycles_give_no_growth": {"left_on_each_nm2": {"Al*": 13, "Al(CH3)*": 8.5, "C2*": 4.3}, "most_limiting_step": "Ni(CH2CHCH2)* → Ni(CH2CHCH)* + H*, in the dose and purge of Ni(CH2CHCH2)2. Its barrier on the bare face is 1.39 eV. Made ten times faster both ways, it raises the growth a few cycles later from 0.016 to 0.047, the most of 29 tried that pile up no residue. Over the last 20 of 200 more cycles the mean growth is 0.047 with that haste, and 0.016 without."}}, "RPBE": {"outcomes": {"50 to 325 °C": "no growth of NiAl, with solid C favoured", "350 °C": "no growth of NiAl, with solid C favoured; the co-reactant by itself, from the clean face, goes on depositing its own metal", "375 to 650 °C": "the cycles deposit an excess of the co-reactant's metal, with solid C favoured; the co-reactant by itself, from the clean face, goes on depositing its own metal"}, "°C": [100, 150, 200, 250, 300, 350, 400], "Ni in a cycle": [0, 0, 0, 0, 0, 0, 0], "Al in a cycle": [0, 0, 0, 0, 0.022, 0.57, 5.1], "Ni from the precursor alone, with no sink for its carbon": [0, 0, 0, 0, 0, 0, 0], "Ni from the precursor alone, if its residues can form solids, and its carbon graphite, with no barrier": [0, 0, 0, 0, 0, 0, 0], "atoms from AlH(CH3)2 alone, in one dose after a long exposure of the clean face": [0, 0, 0, 0, 0.015, 0.4, 4.4], "C left in broken ligands by its first dose": [0, 0, 0, 0, 0, 0, 0], "at_350_°C_where_the_cycles_give_no_growth": {"left_on_each_nm2": {"Al*": 13, "Al(CH3)*": 6.3, "C2*": 1.0, "C*": 0.1}, "most_limiting_step": "None was found within a few cycles, but making CHC* + H* → C2H2* ten times faster both ways helps later. Over the last 20 of 200 more cycles the mean growth is 3.2e-05 with that haste, and 1.8e-05 without. No other step was followed so long."}}, "rev-vdW-DF2, if every adsorbate crowds every other": {"50 to 75 °C": "no growth of NiAl", "100 to 275 °C": "no growth of NiAl, with solid C favoured", "300 to 350 °C": "unlimited growth, off the film's composition, with solid C favoured", "375 °C": "unlimited growth, off the film's composition, with solid C favoured; the co-reactant by itself, from the clean face, goes on depositing its own metal", "400 to 425 °C": "the cycles deposit an excess of the co-reactant's metal; the co-reactant by itself, from the clean face, goes on depositing its own metal", "450 to 650 °C": "the cycles deposit an excess of the co-reactant's metal; the co-reactant by itself, from the clean face, goes on depositing its own metal; the precursor by itself deposits more if its residues can form Ni3C (which is unstable to its elements at 300 °C, and so stands for an impure film)"}}, "one_simulated_cycle": {"about": "Cycle 56 of rev-vdW-DF2's simulation at 275 °C, on each nm². Only the largest amounts are given.", "doses": [{"dose": "Ni(CH2CHCH2)2", "gases_given_off_less_taken_up": {"C2H2(g)": 0.6, "H2(g)": 0.5, "Ni(CH2CHCH2)2(g)": -0.17, "Al(CH3)3(g)": 0.025, "AlH(CH3)2(g)": 0.024}, "left_after_its_purge": {"Al*": 13, "Al(CH3)*": 7.8, "C2*": 4.3}, "change_in_solids": {"Al(s)": -0.24, "NiAl3(s)": 0.15}}, {"dose": "AlH(CH3)2", "gases_given_off_less_taken_up": {"H2(g)": 12, "AlH(CH3)2(g)": -6.0, "C2H2(g)": 4.6, "Al(CH3)3(g)": 0.79, "CH3(g)": 0.055, "CH4(g)": 0.01}, "left_after_its_purge": {"Al*": 13, "Al(CH3)*": 8.1, "C2*": 4.3}, "change_in_solids": {"Al(s)": 4.9}}]}, "simulated_window_up_to_400_°C": {"rev-vdW-DF2": "none", "r²SCAN+rVV10": "none", "optB88-vdW": "none", "RPBE": "none", "agreement": "No functional has one.", "rev-vdW-DF2, if every adsorbate crowds every other": "none"}}